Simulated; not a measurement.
{"film": "amorphous In–Ga–Zn oxide (In:Ga:Zn = 3:1:1)", "defect": "none", "method": "Plane-wave PAW DFT in VASP 6.6.1, with the potentials In_d, Ga_d_GW, Zn, O and H, at 450 eV, in a periodic amorphous cell of about 72 metal atoms, made self-consistent at the one k-point (¼, ¼, ¼). Each run begins with a rough one in PBEsol, which in a charged cell gives a BRMIX warning, as it starts from neutral atoms. Every run is a single point at a structure that r²SCAN relaxed in our DFT code, in a cell that a learned potential had quenched. The O K edge is the absorption of X-rays by one O's 1s electron, in the dipole approximation, as the mean of three polarisations. The cell is made self-consistent, without spin, with a whole 1s electron or half of one taken from that O and from the cell, in the meta-GGA r²SCAN or LAK. With that density held, the empty levels are found at four special k-points. A line's energy is its level, plus the cost in total energy of the whole hole in the same functional, plus one constant for each method, which puts crystalline ZnO's highest peak at 537.6 eV, the median of seven published spectra, which span 1.1 eV. Lines are Gaussians, 1 eV wide at half height, and there are no vibrations or excitations of a second electron. Everything is for 528 to 548 eV. The edge is where the cross-section first reaches 0.25 Mb, the mean energy is weighted by it, and a peak is a maximum that stands out by 3% of the highest. An initial-state shift is the depth of r²SCAN's 1s level with no hole, less the mean in the perfect cell. The O were drawn at random. In, Ga and Zn count as bonded to O within 2.65, 2.35 and 2.5 Å, and to H within 2.45, 2.2 and 2.25, and H to O within 1.3.", "film's_making": "The film is modelled by 8 cubic, periodic and stoichiometric cells of 168 atoms, with no surface and no hydrogen of their own. A learned potential cooled each from a melt, at 10 K/ps from 1,900 to 700 K, at no pressure. r²SCAN relaxed the cells to zero pressure, though a cube keeps a shear stress of about 1 GPa, and aged them: it put a vacancy (neutral, and +2) or a proton at each O, or a hydride beside each metal atom, relaxed, undid that and relaxed again, and kept any form that was over 0.04 eV lower with no O–O or metal–metal bond. A wider search can still find lower ones. A sputtered or ALD film isn't made so, and its structure may differ.", "known_errors": "At three sites in r²SCAN with a whole hole, a 3×3×3 mesh in place of the four k-points changed the cross-section by 1% on average, and moved the edge and peaks by at most 0.1 eV, though a faint peak can come or go. No larger cell was tried, and no second code has repeated a spectrum.", "lab_check": "Six measured peaks of crystalline β-Ga₂O₃, In₂O₃ and Mg(OH)₂ were compared with our nearest ones. On the scale that we had fixed beforehand, from the highest peaks of ZnO and MgO, r²SCAN's with a whole hole were 1.0 eV off on average, or 30% of the peaks' spacing, which misses our bar of 15%. That matched different peaks of MgO, so after seeing the spectra we set the scale here on ZnO alone. On it the miss is 0.5 eV (15%) with a whole hole in either functional, which is no fresh test. Half a hole does as well on the oxides, but gives no separate first peak in the hydroxide. The heights weren't checked, and we found no measured spectrum of a film like these or of a defect.", "series": "O K edges: perfect cells of amorphous In–Ga–Zn oxide (In:Ga:Zn = 3:1:1)", "cell": {"name": "cell 1", "atoms": "In42 Ga14 Zn14 O98", "side_Å": 13.01, "film's_density_g/cm³": 6.27}, "atoms": [{"O": "atom 161", "neighbours_(and_how_many_O_each_metal_has)": "Ga at 1.84 Å (5 O), In at 2.08 Å (6 O), In at 2.14 Å (6 O)", "initial-state_shift_in_r²SCAN_eV": -0.41, "cross-section_in_Mb_at_every_0.5_eV_from_528_eV": {"r²SCAN, whole hole": "0.00 0.00 0.00 0.00 0.00 0.02 0.05 0.13 0.26 0.45 0.63 0.66 0.72 0.79 0.73 0.68 0.78 0.86 0.91 0.95 0.90 0.87 0.89 0.83 0.72 0.62 0.52 0.43 0.38 0.33 0.28 0.26 0.24 0.23 0.23 0.25 0.28 0.30 0.29 0.29 0.30"}, "peaks_in_eV_(and_Mb)": {"r²SCAN, whole hole": "534.5 (0.79), 537.5 (0.95)", "r²SCAN, half a hole": "538.8 (1.14)", "LAK, whole hole": "534.6 (0.79), 537.5 (0.93)"}, "edge_eV": {"r²SCAN, whole hole": 531.98, "r²SCAN, half a hole": 531.83, "LAK, whole hole": 531.98}, "mean_energy_eV": {"r²SCAN, whole hole": 538.42, "r²SCAN, half a hole": 538.76, "LAK, whole hole": 538.41}}, {"O": "atom 128", "neighbours_(and_how_many_O_each_metal_has)": "Zn at 1.98 Å (5 O), Zn at 2.05 Å (5 O), In at 2.08 Å (5 O), In at 2.46 Å (6 O)", "initial-state_shift_in_r²SCAN_eV": -0.14, "cross-section_in_Mb_at_every_0.5_eV_from_528_eV": {"r²SCAN, whole hole": "0.00 0.00 0.00 0.00 0.02 0.06 0.14 0.25 0.38 0.58 0.78 0.87 0.88 0.97 1.03 1.01 0.86 0.72 0.62 0.53 0.52 0.58 0.55 0.50 0.48 0.48 0.50 0.50 0.46 0.42 0.38 0.34 0.33 0.32 0.32 0.37 0.41 0.38 0.33 0.30 0.30"}, "peaks_in_eV_(and_Mb)": {"r²SCAN, whole hole": "535.2 (1.04), 538.6 (0.58), 546.1 (0.41)", "r²SCAN, half a hole": "535.4 (1.18), 538.1 (0.75), 545.7 (0.47)", "LAK, whole hole": "535.0 (1.03), 538.6 (0.56), 546.0 (0.41)"}, "edge_eV": {"r²SCAN, whole hole": 531.5, "r²SCAN, half a hole": 531.39, "LAK, whole hole": 531.5}, "mean_energy_eV": {"r²SCAN, whole hole": 538.27, "r²SCAN, half a hole": 538.42, "LAK, whole hole": 538.23}}, {"O": "atom 149", "neighbours_(and_how_many_O_each_metal_has)": "Ga at 1.98 Å (5 O), Zn at 1.99 Å (4 O), In at 2.08 Å (5 O), In at 2.20 Å (6 O)", "initial-state_shift_in_r²SCAN_eV": -0.2, "cross-section_in_Mb_at_every_0.5_eV_from_528_eV": {"r²SCAN, whole hole": "0.00 0.00 0.00 0.00 0.00 0.02 0.05 0.11 0.23 0.40 0.59 0.73 0.79 0.85 0.90 0.91 0.83 0.73 0.69 0.66 0.64 0.66 0.69 0.78 0.85 0.79 0.66 0.55 0.49 0.43 0.39 0.37 0.36 0.35 0.34 0.36 0.41 0.41 0.35 0.33 0.32"}, "peaks_in_eV_(and_Mb)": {"r²SCAN, whole hole": "535.3 (0.91), 540.0 (0.85), 546.2 (0.42)", "r²SCAN, half a hole": "535.6 (0.98), 540.1 (1.07), 545.9 (0.49)", "LAK, whole hole": "535.2 (0.91), 540.0 (0.81), 546.1 (0.41)"}, "edge_eV": {"r²SCAN, whole hole": 532.07, "r²SCAN, half a hole": 531.97, "LAK, whole hole": 532.02}, "mean_energy_eV": {"r²SCAN, whole hole": 538.85, "r²SCAN, half a hole": 539.13, "LAK, whole hole": 538.83}}, {"O": "atom 99", "neighbours_(and_how_many_O_each_metal_has)": "In at 2.06 Å (5 O), In at 2.09 Å (5 O), In at 2.15 Å (5 O)", "initial-state_shift_in_r²SCAN_eV": -0.03, "cross-section_in_Mb_at_every_0.5_eV_from_528_eV": {"r²SCAN, whole hole": "0.00 0.00 0.00 0.00 0.01 0.03 0.08 0.21 0.42 0.65 0.75 0.74 0.77 0.87 0.88 1.00 1.05 0.94 0.85 0.78 0.62 0.48 0.40 0.39 0.42 0.45 0.44 0.40 0.33 0.28 0.28 0.28 0.27 0.28 0.28 0.28 0.32 0.33 0.34 0.34 0.35"}, "peaks_in_eV_(and_Mb)": {"r²SCAN, whole hole": "535.9 (1.06), 540.7 (0.45)", "r²SCAN, half a hole": "536.5 (1.26)", "LAK, whole hole": "535.6 (1.02), 540.8 (0.44)"}, "edge_eV": {"r²SCAN, whole hole": 531.62, "r²SCAN, half a hole": 531.48, "LAK, whole hole": 531.59}, "mean_energy_eV": {"r²SCAN, whole hole": 538.06, "r²SCAN, half a hole": 538.22, "LAK, whole hole": 538.02}}, {"O": "atom 80", "neighbours_(and_how_many_O_each_metal_has)": "In at 2.05 Å (5 O), In at 2.25 Å (5 O), In at 2.27 Å (5 O), In at 2.32 Å (6 O)", "initial-state_shift_in_r²SCAN_eV": 0.2, "cross-section_in_Mb_at_every_0.5_eV_from_528_eV": {"r²SCAN, whole hole": "0.00 0.00 0.00 0.00 0.01 0.04 0.11 0.25 0.53 0.91 1.12 1.13 1.01 0.74 0.54 0.49 0.47 0.49 0.62 0.80 0.86 0.75 0.57 0.50 0.48 0.46 0.43 0.38 0.32 0.29 0.30 0.31 0.30 0.30 0.33 0.39 0.42 0.40 0.35 0.36 0.40"}, "peaks_in_eV_(and_Mb)": {"r²SCAN, whole hole": "533.2 (1.14), 537.9 (0.86), 546.0 (0.42)", "r²SCAN, half a hole": "533.6 (1.28), 537.9 (1.05), 545.7 (0.47)", "LAK, whole hole": "533.2 (1.12), 537.9 (0.82), 546.0 (0.41)"}, "edge_eV": {"r²SCAN, whole hole": 531.51, "r²SCAN, half a hole": 531.35, "LAK, whole hole": 531.48}, "mean_energy_eV": {"r²SCAN, whole hole": 538.17, "r²SCAN, half a hole": 538.22, "LAK, whole hole": 538.15}}, {"O": "atom 156", "neighbours_(and_how_many_O_each_metal_has)": "Ga at 1.85 Å (4 O), In at 2.09 Å (6 O), In at 2.10 Å (6 O)", "initial-state_shift_in_r²SCAN_eV": -0.49, "cross-section_in_Mb_at_every_0.5_eV_from_528_eV": {"r²SCAN, whole hole": "0.00 0.00 0.00 0.00 0.01 0.03 0.08 0.16 0.27 0.42 0.62 0.79 0.83 0.79 0.67 0.58 0.63 0.71 0.75 0.80 0.89 1.00 1.04 0.92 0.69 0.57 0.52 0.46 0.40 0.37 0.37 0.34 0.31 0.29 0.28 0.30 0.31 0.30 0.27 0.27 0.28"}, "peaks_in_eV_(and_Mb)": {"r²SCAN, whole hole": "533.9 (0.83), 538.9 (1.05), 546.1 (0.31)", "r²SCAN, half a hole": "534.4 (0.87), 539.3 (1.31)", "LAK, whole hole": "534.1 (0.85), 538.9 (0.98)"}, "edge_eV": {"r²SCAN, whole hole": 531.92, "r²SCAN, half a hole": 531.86, "LAK, whole hole": 531.96}, "mean_energy_eV": {"r²SCAN, whole hole": 538.54, "r²SCAN, half a hole": 538.88, "LAK, whole hole": 538.53}}, {"O": "atom 164", "neighbours_(and_how_many_O_each_metal_has)": "In at 2.07 Å (5 O), In at 2.10 Å (5 O), In at 2.24 Å (6 O), In at 2.33 Å (6 O)", "initial-state_shift_in_r²SCAN_eV": 0.16, "cross-section_in_Mb_at_every_0.5_eV_from_528_eV": {"r²SCAN, whole hole": "0.00 0.00 0.00 0.00 0.01 0.05 0.11 0.22 0.42 0.72 0.99 1.12 1.04 0.86 0.64 0.49 0.47 0.52 0.58 0.62 0.64 0.62 0.55 0.55 0.55 0.51 0.51 0.53 0.50 0.43 0.39 0.37 0.37 0.38 0.38 0.36 0.34 0.33 0.33 0.36 0.38"}, "peaks_in_eV_(and_Mb)": {"r²SCAN, whole hole": "533.5 (1.13), 538.1 (0.64)", "r²SCAN, half a hole": "533.7 (1.24), 537.9 (0.78), 541.2 (0.66)", "LAK, whole hole": "533.4 (1.07), 537.9 (0.61)"}, "edge_eV": {"r²SCAN, whole hole": 531.61, "r²SCAN, half a hole": 531.45, "LAK, whole hole": 531.57}, "mean_energy_eV": {"r²SCAN, whole hole": 538.41, "r²SCAN, half a hole": 538.49, "LAK, whole hole": 538.41}}, {"O": "atom 136", "neighbours_(and_how_many_O_each_metal_has)": "Ga at 1.81 Å (5 O), In at 2.13 Å (6 O), In at 2.18 Å (6 O)", "initial-state_shift_in_r²SCAN_eV": -0.19, "cross-section_in_Mb_at_every_0.5_eV_from_528_eV": {"r²SCAN, whole hole": "0.00 0.00 0.00 0.00 0.00 0.01 0.04 0.10 0.20 0.33 0.51 0.79 1.16 1.24 0.96 0.83 0.86 0.84 0.78 0.83 0.85 0.76 0.60 0.51 0.50 0.48 0.43 0.37 0.32 0.28 0.27 0.27 0.28 0.29 0.30 0.27 0.27 0.28 0.28 0.28 0.32"}, "peaks_in_eV_(and_Mb)": {"r²SCAN, whole hole": "534.3 (1.27), 537.8 (0.86)", "r²SCAN, half a hole": "534.4 (1.14), 536.0 (1.02), 538.1 (1.09)", "LAK, whole hole": "534.4 (1.26), 537.8 (0.81)"}, "edge_eV": {"r²SCAN, whole hole": 532.21, "r²SCAN, half a hole": 532.35, "LAK, whole hole": 532.22}, "mean_energy_eV": {"r²SCAN, whole hole": 538.16, "r²SCAN, half a hole": 538.47, "LAK, whole hole": 538.15}}], "mean_spectrum_of_those_atoms": {"cross-section_in_Mb_at_every_0.5_eV_from_528_eV": {"r²SCAN, whole hole": "0.00 0.00 0.00 0.00 0.01 0.03 0.08 0.18 0.34 0.56 0.75 0.85 0.90 0.89 0.79 0.75 0.75 0.73 0.72 0.74 0.74 0.71 0.66 0.62 0.59 0.54 0.50 0.45 0.40 0.35 0.33 0.32 0.31 0.31 0.31 0.32 0.34 0.34 0.32 0.32 0.33", "r²SCAN, half a hole": "0.00 0.00 0.00 0.01 0.03 0.06 0.13 0.22 0.36 0.53 0.69 0.84 0.93 0.91 0.84 0.85 0.86 0.86 0.86 0.88 0.89 0.86 0.83 0.83 0.80 0.74 0.66 0.58 0.50 0.45 0.41 0.39 0.37 0.36 0.37 0.39 0.40 0.37 0.35 0.36 0.37", "LAK, whole hole": "0.00 0.00 0.00 0.00 0.01 0.04 0.09 0.18 0.34 0.56 0.73 0.83 0.88 0.89 0.81 0.75 0.72 0.70 0.69 0.71 0.70 0.67 0.63 0.59 0.56 0.53 0.49 0.44 0.39 0.35 0.33 0.31 0.31 0.30 0.30 0.32 0.34 0.34 0.31 0.31 0.33"}, "peaks_in_eV_(and_Mb)": {"r²SCAN, whole hole": "534.2 (0.91), 546.2 (0.35)", "r²SCAN, half a hole": "534.1 (0.94), 537.9 (0.89), 545.8 (0.40)", "LAK, whole hole": "534.3 (0.90), 546.1 (0.34)"}, "edge_eV": {"r²SCAN, whole hole": 531.76, "r²SCAN, half a hole": 531.63, "LAK, whole hole": 531.74}, "mean_energy_eV": {"r²SCAN, whole hole": 538.36, "r²SCAN, half a hole": 538.58, "LAK, whole hole": 538.35}}, "run_times": ["r²SCAN ground state, with core levels and field gradients, in VASP (168 atoms): 529 s on 16 vCPUs (Intel Xeon).", "r²SCAN single point with a core hole, and its absorption at that density, in VASP, 8 runs (168 atoms): 1,923 to 2,305 s each on 16 vCPUs (AMD EPYC, Intel Xeon).", "r²SCAN single point with half a core hole, and its absorption at that density, in VASP, 8 runs (168 atoms): 1,468 to 2,946 s each on 16 vCPUs (AMD EPYC, Intel Xeon).", "LAK single point with a core hole, and its absorption at that density, in VASP, 8 runs (168 atoms): 1,588 to 3,059 s each on 16 vCPUs (AMD EPYC, Intel Xeon).", "LAK ground state, with core levels and field gradients, in VASP (168 atoms): 913 s on 16 vCPUs (Intel Xeon)."]}